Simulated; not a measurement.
{"formula": "PdAg2F", "space_group": "P-6m2", "property": "Bader charges", "method": {"name": "r²SCAN, with Bader's analysis of the density", "program": "our DFT code", "known_error": "In our tests on over 100 crystals, our DFT code's and VASP's mean charges of an element differed by 0.01 e in the median, and by about 0.3 e at most, in perchlorates, where our DFT code's match a calculation with all the electrons."}, "notes": ["A Bader charge is not an oxidation state: in a salt it's usually smaller, and in an alloy it also counts how the atoms share the space.", "Our own script averages the atoms' charges, and gives any maximum of the density on a bond between two like atoms of a non-metal or metalloid to those atoms.", "Electrons between the atoms, as in an electride, count as an atom's unless the density has a maximum there."], "values": {"mean_charges_e": {"Pd": -0.08, "Ag": 0.4, "F": -0.73}, "mean_basin_volumes_Å3": {"Pd": 16.6, "Ag": 15.5, "F": 11.0}}, "structure": {"cell": {"a": 2.889, "c": 8.124}, "sites": [["Pd", "1a", 0, 0, 0], ["Ag", "2h", "1/3", "2/3", 0.2782], ["F", "1b", 0, 0, 0.5]], "relaxed_in": "r²SCAN", "starting_structure": "a calculated one from the Alexandria database"}, "ground_state": {"method": "r²SCAN", "program": "our DFT code", "energy_above_hull_meV_per_atom": 23, "magnetic_order": "none"}, "run_times": {"this_property": ["Our DFT code, r²SCAN single point with Bader charges (4 atoms, 4,232 k-points): 16 s on 4 vCPUs (AMD EPYC)."]}}